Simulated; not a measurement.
{"formula": "YNiNpO6", "space_group": "P-31c", "property": "band gap", "method": {"name": "HSE06, without phonons or spin–orbit coupling, but for the values that name the coupling", "program": "dft", "known_error": "In our tests on 44 magnetic insulators of 3d metals, HSE06 missed the measured gap, mostly an edge of absorption, by 0.7 eV on average, and was usually too wide."}, "notes": ["Excitations within a partly filled d shell can absorb light far below this gap.", "That is with the moments along c, and is only an estimate, since a magnet's band edges may be other states in the two methods.", "The remaining notes are on the crystal's structure and ground state.", "r²SCAN+U can choose the wrong magnetic order, or give one to a crystal that really has none."], "caution": "The crystal's structure or ground state is in some doubt; see the notes after the results.", "values": {"band_gap_eV": 2.52, "gap_type": "indirect, but nearly direct", "valence_top_at": "M", "conduction_bottom_at": "A", "least_direct_gap_eV": 2.54, "least_direct_gap_at": "M", "band_gap_with_spin_orbit_eV": 2.32, "sizes_of_the_largest_moments_within_atomic_spheres_μB": {"Ni": 1.69}}, "structure": {"cell": {"a": 5.242, "c": 9.915}, "sites": [["Y", "2b", 0, 0, 0], ["Ni", "2c", "1/3", "2/3", 0.25], ["Np", "2d", "2/3", "1/3", 0.25], ["O", "12i", 0.0073, 0.3533, 0.6374]], "relaxed_in": "r²SCAN+U (U = 2.4 eV on Ni)", "starting_structure": "a calculated one from the Alexandria database"}, "ground_state": {"method": "r²SCAN+U", "program": "dft", "energy_above_hull_meV_per_atom": 32, "band_gap_eV": 0.9, "band_gap_with_spin_orbit_eV": 0.7, "magnetic_order": "antiferromagnetic", "kind_of_order_is_decided_in_this_method": false}, "notes_on_the_results": {"notes": ["The gap with spin–orbit coupling is HSE06's, less the 0.20 eV that the coupling takes from the gap in r²SCAN+U on this structure.", "The remaining notes are on the crystal's structure and ground state.", "The magnetic order is undecided, since the lowest states are too close to rank with confidence.", "The gap depends on the order: in r²SCAN+U and on the same k-points, another state, with a net moment of 2.0 μB per formula unit, has a gap that is 0.07 eV narrower."]}, "run_times": {"this_property": ["HSE06 single point with band energies (18 atoms, 48 k-points, bands at 2 k-points, spin-polarised): 2.9 min on 16 vCPUs (Intel Xeon)."]}}